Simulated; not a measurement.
{"formula": "CaCuAs", "space_group": "P6_3/mmc", "property": "surface energy and band edges", "of": {"face": "(1 0 -1 1)", "terminations": ["Ca, with Cu at 0.27 Å beneath it as cut", "Cu, with As at 1.09 Å beneath it as cut"]}, "method": {"name": "r²SCAN on a slab", "program": "dft"}, "notes": ["The slab's two sides differ, so its energy and stress are their means, and any pair of numbers is in the order of the terminations.", "The slab is bare and stoichiometric. A learned potential (PET-OMat) chose its cut."], "caution": "Some of these results are doubtful; see the notes after them.", "structure": {"cell": {"a": 4.158, "c": 7.945}, "sites": [["Ca", "2a", 0, 0, 0], ["Cu", "2c", "1/3", "2/3", 0.25], ["As", "2d", "1/3", "2/3", 0.75]], "relaxed_in": "r²SCAN", "starting_structure": "a calculated one from the Materials Project", "slab": {"atoms": 42, "thickness_A": 23.0, "surface_cell": {"a": 4.16, "b": 8.97, "gamma": 76.6}}}, "values": {"mean_surface_energy_J_per_m2": null, "ionisation_energy_eV": null, "electron_affinity_eV": null}, "ground_state": {"method": "r²SCAN", "program": "dft", "energy_above_hull_meV_per_atom": 0, "magnetic_order": "none"}, "notes_on_the_results": {"notes": ["Those differ slightly, which adds to the error of any difference between the runs, and can by itself fail a check.", "As cut, the slab seems to have an electric field inside, from a polar cut or from charge that passes between its sides, and it wasn't relaxed. Another termination of this face needn't have one. Such a field tilts a slab's levels, and makes its energy depend on its thickness. So its figures are unreliable, and none is given as a value.", "The cut breaks 13.8 Ca–As (3.12 Å) and 5.5 Cu–As (2.40 Å) bonds per nm², besides 19.3 Ca–Cu (3.12 Å) contacts, for the two new faces together.", "The remaining notes are on the crystal's structure and ground state.", "In r²SCAN, a gap as narrow as this crystal's is often half the real one, or less."], "on_the_method": {"known_error": "None applies, since it gives no value."}}, "run_times": {"this_property": ["The learned potential PET-OMat, first guess at the structure, which DFT may not use (6 atoms): 9 s on 4 vCPUs (AMD EPYC).", "The learned potential PET-OMat, screening and relaxations of candidate slabs, 3 runs (at most 128 atoms): from 29 s (1 face) to 5.0 min (13 faces) on 16 vCPUs (AMD EPYC), summing to 6.3 min.", "r²SCAN relaxation in a fixed cell, 7 runs (cell with vacuum): from 24 s (24 atoms, 45 k-points, 3 steps) to 1.7 min (84 atoms, 9 k-points, 4 steps) on 16 vCPUs (AMD EPYC), summing to 5.8 min.", "r²SCAN single point, 8 runs: from 21 s (30 atoms, 21 k-points, cell with vacuum) to 3.1 min (42 atoms, 91 k-points, cell with vacuum) on 16 vCPUs (AMD EPYC), summing to 8.7 min.", "r²SCAN single point, 5 runs: from 12 s (6 atoms, 273 k-points) to 89 s (6 atoms, 1,820 k-points) on 4 vCPUs (AMD EPYC), summing to 3.1 min.", "r²SCAN single point with band energies, 2 runs (cell with vacuum): 57 s (42 atoms, 21 k-points, bands at 21 k-points) and 4.5 min (84 atoms, 16 k-points, bands at 20 k-points) on 16 vCPUs (AMD EPYC).", "r²SCAN single point with band energies (6 atoms, 196 k-points, bands at 1 k-point): 7 s on 4 vCPUs (AMD EPYC).", "HSE06 single point with band energies (6 atoms, 196 k-points, bands at 2 k-points): 29 s on 16 vCPUs (AMD EPYC).", "HSE06 single point, 2 runs (cell with vacuum): 98 s (30 atoms, 8 k-points) and 1.9 min (60 atoms, 4 k-points) on 16 vCPUs (AMD EPYC).", "r²SCAN single point, 2 runs (104 k-points, cell with vacuum): 86 s (24 atoms) and 3.3 min (36 atoms) on 16 vCPUs (AMD EPYC).", "r²SCAN single point (24 atoms, 15 k-points, cell with vacuum): 40 s on 4 vCPUs (AMD EPYC).", "HSE06 single point (24 atoms, 15 k-points, cell with vacuum): 8.9 min on 16 vCPUs (AMD EPYC).", "Together these used 12 vCPU-hours.", "These runs were for 4 cuts of its faces together."]}}